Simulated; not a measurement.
{"formula": "KNaSmTaO5", "space_group": "P4/nmm", "property": "point defect", "of": {"defect": "Ba on K's site"}, "method": {"name": "r²SCAN supercell at one k-point, searched from several starting structures in PBEsol, corrected for its size, and set against HSE06's band edges", "program": "VASP 6.6.1, with our DFT code for the band edges and the permittivity, and pydefect 0.10.1 for the correction"}, "notes": ["Charges from +1 to −1 were calculated, in a supercell of 72 atoms whose images lie 11.4 Å apart. There, at one mean-value k-point, away from Γ, VASP relaxed eleven defect structures with PBEsol, and then, with r²SCAN, the best at each charge that the defect held. A relaxation stops, often at its first step in the second functional, once it is predicted to gain under 4 meV more in the first or 8 meV in the second, and that gain is counted. One that runs out of steps may have up to 50 meV left. The size correction (after Kumagai and Oba) uses a static permittivity of 12.2 to 12.8 by axis.", "Only the nearest neighbours are listed, so longer bonds may be left out. In such a compound of Ta, HSE06's gap may be too wide as well as too narrow, and the levels' depths err with it. The edges' error also passes into the formation energies of charged states, and of those with a shallow or localised carrier.", "The remaining notes are on the crystal's structure and ground state.", "Sm is calculated as trivalent, with its 4f electrons held in the core, so their moment and levels are left out. Its PAW file is pslibrary's, regenerated with an added f projector that was set by agreement with VASP.", "Sm's empty 4f level may really lie below the conduction band, and narrow the gap.", "The gap in r²SCAN is usually too narrow, unless a real 4f level lies inside it.", "The ground state's values with spin–orbit coupling are our DFT code's without it, plus the changes that VASP finds in r²SCAN, since our DFT code can't add it with our PAW files that hold 4f electrons in the core."], "caution": "Some of these results are doubtful; see the notes after them.", "values": {"host_band_gap_eV": 5.08, "stable_charges": [1, 0], "further_charges_may_be_stable": true, "transition_levels": [{"charges": "+1/0", "above_valence_band_eV": null, "below_conduction_band_eV": null}], "formation_energy_with_fermi_level_at_valence_band_top_eV": {"+1": -3.0, "0": null}, "formation_energy_with_fermi_level_in_mid_gap_eV": -0.46, "growth_for_these_energies": {"favours_the_defect": "most", "chemical_potentials_from_elements_at_0_K_eV": {"Ba": -1.21, "K": 0.0}, "in_equilibrium_with": ["elemental K", "elemental Ta", "solid Na₃TaO₄ (structure by analogy)", "solid K₂Na₂Sm₄Ta₂O₁₃ from the Materials Project", "solid Ba₂SmTaO₆ (structure by analogy)"]}, "unpaired_electrons": {"+1": 0, "0": 1}}, "structure": {"origin_choice": 2, "cell": {"a": 5.691, "c": 8.226}, "sites": [["K", "2a", 0.75, 0.25, 0], ["Na", "2c", 0.25, 0.25, 0.2411], ["Sm", "2b", 0.75, 0.25, 0.5], ["Ta", "2c", 0.25, 0.25, 0.7407], ["O", "2c", 0.25, 0.25, 0.9649], ["O", "8j", 0.0187, 0.0187, 0.6693]], "relaxed_in": "r²SCAN", "starting_structure": "a calculated one from the Materials Project"}, "ground_state": {"method": "r²SCAN", "program": "our DFT code", "energy_above_hull_meV_per_atom": 0, "magnetic_order_without_4f_moments": "none"}, "notes_on_the_results": {"notes": ["Aligned by the mean electrostatic potential, HSE06's valence-band top lies 0.71 eV below r²SCAN's, and its conduction-band bottom 0.31 eV above r²SCAN's, whose gap is 4.05 eV with the supercell's settings. These values leave out spin–orbit coupling, which hardly changes the ground state's gap. The 4f electrons of Sm are held in the core, so any band edge, level or trapping that they would bring is left out. Unless it is said below, a deep level stays put while those edges move, so its depth changes by that edge's shift.", "It isn't known whether the defect can turn negative.", "At a charge of +1, it has 12 O at 2.74 to 3.59 Å and 4 Na at 3.41 to 3.64 Å, where K had 12 O at 2.86 to 3.39 Å and 4 Na at 3.47 Å. At a charge of 0 the defect has the localised electron. 38% of its orbital is on one Ta, with 22% in all on three O and 8% on one Sm nearby. The Ta's 5 bonds to O, of 1.86 to 1.96 Å, change by between −0.01 and +0.07 Å.", "The following capture's numbers are only for information, and aren't settled, since the energy of one of its two charges isn't. At a charge of 0 the defect can capture a hole from the valence-band top, which frees 4.32 eV. The atoms then move, by 3.2 amu^½ Å in mass-weighted distance, and give 1.18 eV to phonons, so the emission peaks at 3.14 eV. Of that relaxation, 0.41 eV is the correction for the cell's size, mostly for the ions' polarisation beyond it. The motion and its forces are only those within the cell. By the forces that set off that motion, the phonons' mean energy is 58 meV, and so the Huang–Rhys factor is 20. That makes the band 0.61 eV wide at half its height in the cold, and 0.68 eV at 300 K. The two states' parabolas cross 2.1 eV up, which is the classical barrier to capture without light. Any error in HSE06's gap passes into these energies.", "At a charge of −1 the extra electrons spread widely from each of the search's usual starting structures that settled in PBEsol, whose conduction band lies too low. So four distorted starting structures were relaxed again at a k-point where that band lies 0.47 eV higher. None gave a settled structure with those electrons localised in the gap. A DX centre isn't ruled out.", "At a charge of 0 the electron is loosely trapped. In our tests such ones came out up to 1.1 eV deeper than in HSE06, so that charge's energy and levels aren't settled.", "These numbers aren't settled, and are only for information. With the Fermi level at the valence-band top, the formation energy came out at 1.32 eV at a charge of 0. A localised carrier's energy is from an orbital of the distorted cell without it, and moves with its band edge from r²SCAN to HSE06. Counted from the valence-band top, the runs put the level (+1/0) at 4.32 eV.", "O₂ is taken as no richer than at 1000 K and 1 bar, and all else is at 0 K. With the Fermi level less than 3.00 eV above the valence-band top its energy is below zero, so it would form until it had pushed the Fermi level back."], "on_the_method": {"known_error": "Twenty donors' levels were 0.15 eV from measured ones on average, but the seven deeper than 0.1 eV were 0.4 off and the worst 1.4; formation energies were 0.5 eV off for Schottky and Frenkel pairs, nearly all in halides, and a like calculation of neutral oxygen vacancies was 0.8 eV off."}}, "run_times": {"this_property": ["Our DFT code, r²SCAN single point (18 atoms, 36 k-points): 11 s on 4 vCPUs (Intel Xeon).", "Our DFT code, HSE06 single point (18 atoms, 32 k-points): 41 s on 16 vCPUs (Intel Xeon).", "Our DFT code, r²SCAN single point with band energies (18 atoms, 64 k-points, bands at 4 k-points): 17 s on 4 vCPUs (Intel Xeon).", "Our DFT code, r²SCAN DFPT Γ-point phonons, permittivity and Born charges with their ground state (18 atoms, 36 k-points): 3.5 min on 16 vCPUs (AMD EPYC).", "pydefect, finite-size charge corrections, 18 runs: 2 to 4 s each on 4 vCPUs (Intel Xeon), summing to 44 s.", "Its runs, timed or not, include those on the perfect crystal, and any on an element, but not those behind its hull of competing phases."]}}